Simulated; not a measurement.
{"material": "amorphous GaScO₃ on monolayer WSe₂", "family": "amorphous insulators on monolayer channels", "design": {"channel": "WSe2", "host": "Ga", "guest": "Sc", "share": 0.5, "nitrogen": 0}, "what": "one periodic stack of amorphous GaScO₃ and monolayer WSe₂, with two interfaces", "formula": "Ga27Sc27W12H8O85Se24", "method": "A stack is periodic, with one perfect trigonal prismatic sheet of 12 formula units between the two faces of a film of the insulator. The film was melted and quenched alone by the learned potential PET-MAD, with every mass set to 25 u, and four hydrogens on each face, which extra anions balance (two H₂O in an oxide). Restraints kept it within 21 Å, the anions apart, and each hydrogen on an anion near its face. That potential, with D3's dispersion, laid the sheet on the film and set the stack's height. Then r²SCAN+rVV10 relaxed its atoms for up to about eight steps at Γ, and r²SCAN at one other k-point lined up the sheet and the film's middle by the potentials at their atoms. The insulator's edges are medians over 6 cells of the glass alone, which PET-MAD quenched and r²SCAN relaxed. They are from PBE0 with 1/ε∞ of exact exchange, in one snapshot of PET-MAD's zero-point and 300 K vibrations. The sheet is cut from the 2H crystal, as r²SCAN+rVV10 relaxes that. Its edges are the free sheet's in HSE06, each moved as spin–orbit coupling moves r²SCAN's. The code is our DFT code, but for the crystal, the spin–orbit shifts and the glass's ε∞, which are VASP's.", "check_against_measurements": {"summary": "This method failed its check, against 20 barriers for holes by photoemission on MoS₂ and WS₂ of one or more layers. A change of insulator was 1.31 eV off (root mean square), where 0.5 was allowed and predicting no change gives 1.28. The values were 1.0 eV off, and the worst, one each of TiO₂ and ZnO, 2.5 eV. Three changes of channel on silica were 0.95 eV off, against 0.57. Six conduction edges by internal photoemission were from 0.4 eV too low to 1.4 eV too high. These figures are from before hydrogen was tethered to the anions in the melt. The channel's gap, which the barrier for electrons subtracts, is unchecked, as are the density, the permittivity and the bonds.", "properties": {}}, "caveats": ["The barriers rest on the dipoles of the film's faces, which the potential and the assumed amount of hydrogen set, and the standard errors leave that out. The potential feels no long-range field, and nothing keeps a film unpolarised. So a stack's barriers are for the film's middle, between faces whose own can differ by 2 eV. An insulator that is grown on a sheet may meet it quite differently, and its screening of the sheet's gap isn't included.", "A stack has a gap if r²SCAN gives it over 0.3 eV at its one k-point. The others are averaged in, and the mean is unsound if they are the majority.", "By our own rule, a cell is partly crystallised if its cations' strongest Bragg peak is over half a perfect crystal's. Glassy ones have 0.15 to 0.4 of it, and some lie between.", "The hybrid's gaps of these glasses can miss those of real films by about 2 eV either way. Silica's is 9.9 eV against a measured 8.9 (Afanas'ev and Stesmans, 2000).", "The quick quench leaves defects in some films, such as molecules of water, or silicon with under four anions."], "this_stack": {"electron_barrier_ev": 0.991, "hole_barrier_ev": 2.68, "r2scan_gap_at_one_k_point_ev": 2.293}, "mean_of_all_stacks": {"electron_barrier_ev": 1.047, "hole_barrier_ev": 2.621, "percent_with_a_gap": 100.0}, "partly_crystallised": false, "strongest_bragg_peak_of_the_cations": 0.191, "closest_pair_across_without_hydrogen": {"atoms": "Se–O", "angstrom": 3.06}, "hydrogens_on_no_anion": 0, "oxygens_with_two_or_more_hydrogens": 0, "quench_ps": 15.3, "structure_from_learned_potential": {"lattice_angstrom": [[11.424, 0.0, 0.0], [-5.712, 9.894, 0.0], [0.0, 0.0, 25.319]], "sites_fractional": [["W", 0.1622, 0.6787, 0.0652], ["Se", 0.829, 0.3457, 0.0003], ["Se", 0.827, 0.3447, 0.1301], ["W", 0.3273, 0.0113, 0.0657], ["Se", 0.995, 0.6784, 0.9995], ["Se", 0.9957, 0.6795, 0.1302], ["W", 0.1613, 0.178, 0.0657], ["Se", 0.8273, 0.8446, 0.9995], ["Se", 0.8273, 0.8442, 0.1307], ["W", 0.3277, 0.5118, 0.0658], ["Se", 0.9942, 0.1779, 1.0], ["Se", 0.9944, 0.1783, 0.1307], ["W", 0.4938, 0.8442, 0.0657], ["Se", 0.1616, 0.5115, 0.9996], ["Se", 0.1608, 0.512, 0.1314], ["W", 0.4931, 0.3446, 0.0656], ["Se", 0.1615, 0.0121, 0.9997], ["Se", 0.1605, 0.0111, 0.1315], ["W", 0.6598, 0.6784, 0.0651], ["Se", 0.3273, 0.3449, 0.9999], ["Se", 0.3271, 0.3447, 0.1316], ["W", 0.8269, 0.0109, 0.0653], ["Se", 0.4937, 0.6781, 0.9996], ["Se", 0.4944, 0.6783, 0.1316], ["W", 0.6602, 0.1778, 0.0652], ["Se", 0.3285, 0.8455, 0.9997], ["Se", 0.3275, 0.8448, 0.1315], ["W", 0.8283, 0.5126, 0.0652], ["Se", 0.4933, 0.1784, 0.0001], ["Se", 0.4943, 0.1783, 0.1312], ["W", 0.995, 0.8455, 0.0652], ["Se", 0.6606, 0.5111, 0.9998], ["Se", 0.6602, 0.5121, 0.1304], ["W", 0.9955, 0.3456, 0.0655], ["Se", 0.6607, 0.011, 0.9999], ["Se", 0.6605, 0.0119, 0.1309], ["O", 0.9086, 0.4655, 0.5204], ["O", 0.6944, 0.1917, 0.9001], ["O", 0.4265, 0.6402, 0.6695], ["O", 0.3833, 0.0042, 0.5862], ["Ga", 0.0961, 0.284, 0.5809], ["Sc", 0.5635, 0.782, 0.3317], ["Ga", 0.6177, 0.3355, 0.3122], ["O", 0.6568, 0.1783, 0.5214], ["Sc", 0.897, 0.1612, 0.7665], ["O", 0.0318, 0.8743, 0.777], ["O", 0.8886, 0.9449, 0.3572], ["Ga", 0.067, 0.0528, 0.5131], ["Ga", 0.6183, 0.4725, 0.7892], ["O", 0.0919, 0.6241, 0.2771], ["O", 0.4168, 0.6208, 0.2884], ["O", 0.6536, 0.4448, 0.7165], ["Ga", 0.958, 0.5753, 0.5775], ["O", 0.1404, 0.9848, 0.3354], ["O", 0.7389, 0.6482, 0.8179], ["Sc", 0.765, 0.138, 0.2866], ["O", 0.1812, 0.7432, 0.6569], ["Ga", 0.3022, 0.559, 0.6154], ["O", 0.1436, 0.9764, 0.5553], ["Sc", 0.3879, 0.6459, 0.5007], ["O", 0.2244, 0.0349, 0.6725], ["O", 0.6086, 0.9541, 0.5707], ["O", 0.9809, 0.8493, 0.2463], ["Sc", 0.8017, 0.6758, 0.2663], ["O", 0.6477, 0.4458, 0.3848], ["O", 0.197, 0.5793, 0.4709], ["Ga", 0.3278, 0.829, 0.4198], ["O", 0.9452, 0.6452, 0.7239], ["O", 0.8633, 0.6688, 0.5814], ["O", 0.7437, 0.9936, 0.462], ["Sc", 0.6245, 0.741, 0.7763], ["O", 0.9818, 0.0862, 0.8341], ["O", 0.7919, 0.0982, 0.6871], ["O", 0.2625, 0.1467, 0.7733], ["O", 0.7324, 0.1579, 0.7916], ["Ga", 0.5745, 0.3154, 0.4393], ["Ga", 0.9753, 0.8551, 0.586], ["Ga", 0.0265, 0.5496, 0.6972], ["O", 0.9088, 0.2282, 0.5745], ["O", 0.4485, 0.006, 0.4021], ["Sc", 0.9148, 0.0865, 0.4109], ["O", 0.6259, 0.1925, 0.2762], ["O", 0.4982, 0.8159, 0.7706], ["Sc", 0.1222, 0.8552, 0.7027], ["O", 0.9017, 0.4869, 0.6413], ["Ga", 0.1609, 0.3195, 0.3269], ["Sc", 0.8531, 0.2698, 0.6465], ["O", 0.5943, 0.3379, 0.8296], ["O", 0.4508, 0.1977, 0.3361], ["O", 0.1448, 0.242, 0.5129], ["Sc", 0.2996, 0.1306, 0.6001], ["Sc", 0.1142, 0.8165, 0.2891], ["Sc", 0.472, 0.4798, 0.6907], ["O", 0.6113, 0.9696, 0.317], ["O", 0.6944, 0.7712, 0.2708], ["O", 0.8281, 0.0225, 0.2425], ["Ga", 0.0808, 0.0497, 0.7861], ["O", 0.1549, 0.4662, 0.3528], ["O", 0.4938, 0.9109, 0.673], ["Sc", 0.5898, 0.035, 0.4597], ["O", 0.7498, 0.729, 0.7184], ["Sc", 0.1546, 0.408, 0.4316], ["O", 0.615, 0.4863, 0.2816], ["Sc", 0.7901, 0.6209, 0.6612], ["Ga", 0.487, 0.514, 0.3167], ["O", 0.3483, 0.4667, 0.4565], ["O", 0.125, 0.2281, 0.3929], ["O", 0.8523, 0.6881, 0.4322], ["Ga", 0.8499, 0.3186, 0.3954], ["O", 0.4347, 0.8391, 0.4782], ["O", 0.0772, 0.3285, 0.8004], ["Sc", 0.9986, 0.8602, 0.395], ["O", 0.1244, 0.4411, 0.6138], ["O", 0.6544, 0.227, 0.6346], ["Ga", 0.5393, 0.8181, 0.6263], ["O", 0.8127, 0.4084, 0.3281], ["Ga", 0.8476, 0.283, 0.5153], ["Sc", 0.5463, 0.4995, 0.5564], ["O", 0.0811, 0.2047, 0.2737], ["Sc", 0.4687, 0.0274, 0.3225], ["O", 0.3828, 0.2268, 0.4411], ["Ga", 0.2073, 0.1865, 0.6917], ["O", 0.6073, 0.5372, 0.629], ["O", 0.1496, 0.185, 0.6193], ["Sc", 0.0563, 0.6299, 0.471], ["O", 0.1161, 0.7154, 0.5487], ["O", 0.7631, 0.9412, 0.7601], ["O", 0.1492, 0.793, 0.4213], ["O", 0.9255, 0.3148, 0.2455], ["O", 0.3837, 0.7415, 0.3728], ["O", 0.4441, 0.058, 0.8365], ["O", 0.9703, 0.354, 0.7129], ["O", 0.4135, 0.2803, 0.6649], ["O", 0.3754, 0.5098, 0.5611], ["O", 0.5017, 0.535, 0.7678], ["O", 0.9205, 0.6999, 0.3305], ["O", 0.3379, 0.3523, 0.3307], ["O", 0.3054, 0.8615, 0.2943], ["O", 0.2762, 0.8811, 0.7519], ["O", 0.8404, 0.5302, 0.2286], ["O", 0.707, 0.8333, 0.6239], ["O", 0.8645, 0.1919, 0.3557], ["O", 0.9079, 0.9523, 0.5505], ["Ga", 0.2675, 0.8167, 0.5904], ["O", 0.9451, 0.5007, 0.4126], ["Sc", 0.7174, 0.889, 0.5326], ["O", 0.602, 0.6926, 0.5055], ["O", 0.6758, 0.2344, 0.4236], ["Ga", 0.362, 0.06, 0.7713], ["Sc", 0.6176, 0.0093, 0.7357], ["Ga", 0.8726, 0.7202, 0.7699], ["Ga", 0.6343, 0.2055, 0.8355], ["Sc", 0.6515, 0.6118, 0.4398], ["Sc", 0.345, 0.7656, 0.7196], ["O", 0.6077, 0.453, 0.4872], ["O", 0.9559, 0.8465, 0.6582], ["Ga", 0.9342, 0.4694, 0.2715], ["Sc", 0.8364, 0.9298, 0.6847], ["Ga", 0.5702, 0.0886, 0.5839], ["Ga", 0.3329, 0.3168, 0.4906], ["Ga", 0.5629, 0.2699, 0.6866], ["Ga", 0.1502, 0.412, 0.7372], ["O", 0.0251, 0.9999, 0.4464], ["Sc", 0.2649, 0.6488, 0.3127], ["O", 0.3681, 0.7287, 0.5813], ["Ga", 0.8388, 0.5578, 0.3791], ["O", 0.18, 0.5836, 0.7351], ["O", 0.5224, 0.1358, 0.7344], ["O", 0.263, 0.37, 0.7045], ["O", 0.9416, 0.2785, 0.4546], ["Sc", 0.9831, 0.0062, 0.2877], ["O", 0.4067, 0.2916, 0.5513], ["O", 0.5834, 0.6411, 0.3713], ["O", 0.0278, 0.1037, 0.724], ["Sc", 0.2868, 0.1747, 0.3695], ["H", 0.7605, 0.4572, 0.2128], ["H", 0.7263, 0.8535, 0.2494], ["H", 0.0018, 0.2977, 0.2494], ["H", 0.8742, 0.0683, 0.2103], ["H", 0.9184, 0.0057, 0.8526], ["H", 0.6475, 0.2163, 0.9253], ["H", 0.431, 0.9698, 0.8442], ["H", 0.1295, 0.3146, 0.8268]]}, "structure_after_r2scan": {"lattice_angstrom": [[11.424, 0.0, 0.0], [-5.712, 9.894, 0.0], [0.0, 0.0, 25.319]], "sites_fractional": [["W", 0.1693, 0.7054, 0.0643], ["Se", 0.8376, 0.3739, 0.9988], ["Se", 0.8352, 0.3713, 0.1291], ["W", 0.3357, 0.039, 0.0645], ["Se", 0.0031, 0.7058, 0.998], ["Se", 0.0034, 0.7063, 0.1301], ["W", 0.1694, 0.2052, 0.0645], ["Se", 0.8359, 0.8725, 0.9982], ["Se", 0.8359, 0.8712, 0.1298], ["W", 0.3359, 0.5388, 0.0647], ["Se", 0.0022, 0.2052, 0.9984], ["Se", 0.0031, 0.2056, 0.1302], ["W", 0.5025, 0.8719, 0.0648], ["Se", 0.1696, 0.5388, 0.9985], ["Se", 0.169, 0.5389, 0.1308], ["W", 0.502, 0.3722, 0.0644], ["Se", 0.1696, 0.0392, 0.9982], ["Se", 0.1689, 0.0384, 0.1306], ["W", 0.6684, 0.7056, 0.064], ["Se", 0.3356, 0.3723, 0.9985], ["Se", 0.3357, 0.3719, 0.1307], ["W", 0.8352, 0.0386, 0.0644], ["Se", 0.5017, 0.7055, 0.9984], ["Se", 0.5027, 0.7054, 0.1308], ["W", 0.6686, 0.2048, 0.0639], ["Se", 0.3363, 0.8724, 0.9986], ["Se", 0.3354, 0.8721, 0.1306], ["W", 0.8364, 0.5401, 0.0642], ["Se", 0.5015, 0.2056, 0.9984], ["Se", 0.5028, 0.2057, 0.1304], ["W", 0.0033, 0.8724, 0.0641], ["Se", 0.6689, 0.5388, 0.9982], ["Se", 0.6688, 0.5398, 0.1299], ["W", 0.0033, 0.3723, 0.0644], ["Se", 0.6685, 0.0373, 0.9985], ["Se", 0.6686, 0.0394, 0.1305], ["O", 0.9089, 0.4574, 0.5222], ["O", 0.7063, 0.2014, 0.8981], ["O", 0.4223, 0.6326, 0.6689], ["O", 0.3829, 0.9989, 0.5856], ["Ga", 0.0947, 0.2752, 0.5811], ["Sc", 0.5609, 0.7759, 0.3309], ["Ga", 0.6141, 0.3298, 0.3126], ["O", 0.6566, 0.1703, 0.5224], ["Sc", 0.8948, 0.1529, 0.7675], ["O", 0.0304, 0.8668, 0.777], ["O", 0.8852, 0.9383, 0.3575], ["Ga", 0.0655, 0.045, 0.5133], ["Ga", 0.6154, 0.4652, 0.7887], ["O", 0.0876, 0.6178, 0.2782], ["O", 0.413, 0.6142, 0.2883], ["O", 0.6537, 0.4384, 0.7164], ["Ga", 0.9584, 0.5676, 0.579], ["O", 0.1357, 0.978, 0.3358], ["O", 0.7372, 0.6377, 0.8184], ["Sc", 0.7617, 0.1319, 0.2869], ["O", 0.1829, 0.7401, 0.6565], ["Ga", 0.2976, 0.5526, 0.6148], ["O", 0.1428, 0.9698, 0.5557], ["Sc", 0.3852, 0.6396, 0.5007], ["O", 0.223, 0.0275, 0.6724], ["O", 0.6058, 0.9444, 0.5705], ["O", 0.9765, 0.8419, 0.2472], ["Sc", 0.7982, 0.6704, 0.2667], ["O", 0.644, 0.4391, 0.3851], ["O", 0.1935, 0.5704, 0.4717], ["Ga", 0.3249, 0.8231, 0.4193], ["O", 0.9442, 0.6377, 0.7247], ["O", 0.862, 0.6597, 0.5825], ["O", 0.7405, 0.9867, 0.4624], ["Sc", 0.6248, 0.7358, 0.777], ["O", 0.9828, 0.0802, 0.8348], ["O", 0.7928, 0.0912, 0.6876], ["O", 0.2613, 0.1382, 0.7731], ["O", 0.7297, 0.15, 0.791], ["Ga", 0.57, 0.3074, 0.4388], ["Ga", 0.9744, 0.8462, 0.586], ["Ga", 0.018, 0.5357, 0.7003], ["O", 0.9071, 0.2184, 0.5746], ["O", 0.4455, 0.0002, 0.4024], ["Sc", 0.9119, 0.0796, 0.4113], ["O", 0.6236, 0.1877, 0.277], ["O", 0.4981, 0.8086, 0.7689], ["Sc", 0.1214, 0.8479, 0.7028], ["O", 0.9004, 0.478, 0.6425], ["Ga", 0.1587, 0.3148, 0.327], ["Sc", 0.8531, 0.2621, 0.6464], ["O", 0.5829, 0.3242, 0.8267], ["O", 0.4474, 0.1919, 0.3367], ["O", 0.1426, 0.234, 0.513], ["Sc", 0.2994, 0.1248, 0.6004], ["Sc", 0.1099, 0.8089, 0.2897], ["Sc", 0.4679, 0.4724, 0.6902], ["O", 0.6079, 0.964, 0.3177], ["O", 0.6911, 0.7658, 0.2706], ["O", 0.8256, 0.0165, 0.2433], ["Ga", 0.0802, 0.0416, 0.7871], ["O", 0.1515, 0.4601, 0.3535], ["O", 0.492, 0.9044, 0.6719], ["Sc", 0.5863, 0.0278, 0.4599], ["O", 0.7518, 0.7236, 0.7196], ["Sc", 0.1522, 0.4006, 0.4318], ["O", 0.6124, 0.4808, 0.2821], ["Sc", 0.7873, 0.6143, 0.6615], ["Ga", 0.4831, 0.5074, 0.3163], ["O", 0.3467, 0.4601, 0.4567], ["O", 0.1219, 0.2216, 0.3928], ["O", 0.8477, 0.681, 0.4324], ["Ga", 0.8468, 0.312, 0.3955], ["O", 0.4314, 0.8323, 0.478], ["O", 0.0754, 0.3218, 0.801], ["Sc", 0.9946, 0.8528, 0.3951], ["O", 0.1209, 0.4306, 0.6147], ["O", 0.6544, 0.2182, 0.6355], ["Ga", 0.5373, 0.8092, 0.6262], ["O", 0.8101, 0.403, 0.3285], ["Ga", 0.8462, 0.2752, 0.5156], ["Sc", 0.5451, 0.4952, 0.5563], ["O", 0.079, 0.199, 0.2744], ["Sc", 0.4658, 0.0218, 0.3225], ["O", 0.3787, 0.2194, 0.4412], ["Ga", 0.2056, 0.1777, 0.6925], ["O", 0.6048, 0.5315, 0.6294], ["O", 0.1478, 0.1772, 0.6201], ["Sc", 0.0535, 0.6224, 0.4717], ["O", 0.1139, 0.7092, 0.5491], ["O", 0.7625, 0.9348, 0.7605], ["O", 0.1459, 0.7846, 0.4214], ["O", 0.9208, 0.3088, 0.2455], ["O", 0.3814, 0.7346, 0.3733], ["O", 0.4452, 0.0492, 0.8364], ["O", 0.9669, 0.3449, 0.7145], ["O", 0.4126, 0.2733, 0.665], ["O", 0.3724, 0.503, 0.5613], ["O", 0.5013, 0.5303, 0.7667], ["O", 0.917, 0.6932, 0.3312], ["O", 0.3352, 0.347, 0.3316], ["O", 0.3014, 0.8541, 0.2961], ["O", 0.2758, 0.8742, 0.752], ["O", 0.8376, 0.5262, 0.2289], ["O", 0.7055, 0.8256, 0.6254], ["O", 0.861, 0.1849, 0.3562], ["O", 0.9058, 0.9418, 0.5501], ["Ga", 0.2666, 0.8121, 0.5903], ["O", 0.9398, 0.4931, 0.4141], ["Sc", 0.7158, 0.8815, 0.5321], ["O", 0.5987, 0.6845, 0.5059], ["O", 0.673, 0.2276, 0.4243], ["Ga", 0.3618, 0.0528, 0.7718], ["Sc", 0.6163, 0.0023, 0.7349], ["Ga", 0.8723, 0.712, 0.7712], ["Ga", 0.633, 0.1993, 0.8349], ["Sc", 0.6464, 0.6032, 0.4393], ["Sc", 0.3428, 0.7586, 0.7189], ["O", 0.6024, 0.4446, 0.487], ["O", 0.9553, 0.8392, 0.6581], ["Ga", 0.9303, 0.4636, 0.2714], ["Sc", 0.8367, 0.9229, 0.6852], ["Ga", 0.5693, 0.0798, 0.5849], ["Ga", 0.3315, 0.3105, 0.4909], ["Ga", 0.5624, 0.2634, 0.6869], ["Ga", 0.1485, 0.4042, 0.7376], ["O", 0.0236, 0.994, 0.4465], ["Sc", 0.2618, 0.6428, 0.3129], ["O", 0.3646, 0.7214, 0.5806], ["Ga", 0.8355, 0.5506, 0.3794], ["O", 0.1775, 0.5756, 0.7342], ["O", 0.52, 0.1273, 0.7338], ["O", 0.2602, 0.361, 0.7051], ["O", 0.9397, 0.2716, 0.4549], ["Sc", 0.9817, 0.0011, 0.2881], ["O", 0.4037, 0.2863, 0.552], ["O", 0.5812, 0.6351, 0.3707], ["O", 0.0268, 0.0952, 0.7251], ["Sc", 0.2817, 0.1673, 0.3696], ["H", 0.7551, 0.4529, 0.2145], ["H", 0.7251, 0.8499, 0.25], ["H", 0.9975, 0.2925, 0.2487], ["H", 0.8687, 0.0616, 0.2107], ["H", 0.9246, 0.0057, 0.8573], ["H", 0.6775, 0.2466, 0.9224], ["H", 0.4288, 0.9601, 0.8451], ["H", 0.1252, 0.3057, 0.8278]]}, "definitions": "The barrier for holes is the channel's valence edge less the insulator's, and that for electrons is the insulator's conduction edge less the channel's. By our own rule, the glass's valence edge passes over one filled level for every 20 anions, which in oxides usually puts it 0.2 to 0.7 eV under the highest, and with nitrogen can put it further. Its conduction edge passes over up to as many empty levels that are spread over fewer than ten atoms.", "run_times": ["r²SCAN and HSE06 on the channel in our DFT code, 2 runs (3 to 12 atoms): 24 to 45 s each on 16 vCPUs (AMD EPYC, Intel Xeon).", "melt, quench and vibrations of the glass with PET-MAD, 6 runs (115 atoms): 1,742 to 2,979 s each on 4 vCPUs (AMD EPYC, Intel Xeon).", "r²SCAN relaxation of the glass in our DFT code, 6 runs (115 atoms): 110 to 466 s each on 16 vCPUs (AMD EPYC, Intel Xeon).", "levels of the glass in our DFT code, once with HSE06 and twice with dielectric-dependent PBE0, 6 runs (115 atoms): 327 to 579 s each on 16 vCPUs (AMD EPYC).", "melt and quench of the film with PET-MAD, 16 runs (147 atoms): 1,223 to 2,974 s each on 4 vCPUs (AMD EPYC, Intel Xeon).", "relaxation of the sheet on the film with PET-MAD and D3, 16 runs (183 atoms): 375 to 988 s each on 4 vCPUs (AMD EPYC, Intel Xeon).", "r²SCAN+rVV10 relaxation of the stack in our DFT code, 16 runs (183 atoms): 73 to 356 s each on 16 vCPUs (AMD EPYC, Intel Xeon)."]}